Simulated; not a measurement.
{"formula": "Na2PbUCl8", "space_group": "P2/m", "property": "orbital make-up of the electronic states", "method": {"name": "r²SCAN+U (U = 1 eV on uranium), with Löwdin's projections of the states", "program": "dft", "known_error": "We haven't tested it with a U on an f shell, and without a U another choice of orbitals often changes a share by 10 to 60% of itself, and typically moves a centre by 0.1 eV, or by 0.3 for an early metal's d and 0.7 for a metal's p."}, "notes": ["The DFT code projects the states on free atoms' orbitals, made orthogonal by Löwdin's method, and our own script averages over energy, so counts and shares are approximate.", "A shell's centre is the mean energy of the middle 80% of its filled states, over all its element's atoms, and its marks are the means around their 10% and 90% points. Its count includes its share of the bonds, so a formally empty shell has one too.", "Energies are from the valence-band top, and states are counted down to −12 eV, or −17 for Pb 6s, Pb 6p, U 6d and Cl 3p. A shell may have gaps between its marks, so its centre is a mean and needn't be a level. Weight in a distant band can pull a mark far out, and the centre too.", "The U lowers the filled states of the shell that it acts on and raises the empty ones, so these figures depend on its size.", "In reality the 5f states of U are much changed by spin–orbit coupling and by correlation, which are left out, so their figures are only a rough guide.", "The shares of the highest filled and the lowest empty state are means over any states that are degenerate with them. Those within 0.3 eV can differ, since a flatter band nearby can outweigh that state.", "The rest of the states lies in shells that aren't named, such as most elements' outer s, or in no orbital, as between the atoms. Most metals' empty p shells aren't projected on, so their neighbours' counts and shares take in part of that weight.", "The d shell of U is wide enough to take in part of the neighbours' states, so its weight in the filled states can be too high.", "These states are calculated without spin–orbit coupling, which would split Pb 6p.", "The remaining notes are on the crystal's structure and ground state.", "The ground state's moments on uranium are the spins alone, without the orbital moments that spin–orbit coupling brings. The real moments on uranium, and their order, may be quite different, or they may vanish.", "In our tests on UO₂, CeO₂ and CeF₃, the gap in r²SCAN+U was about 1 to 3 eV too narrow (against the measured gaps in Chen and Kaltsoyannis, J. Phys. Chem. C 126, 11426, 2022; Lukens et al., Chemical Science, 2023; and Itoh et al., Journal of Luminescence, 2009).", "r²SCAN+U can choose the wrong magnetic order, or give one to a crystal that really has none."], "caution": "The crystal's structure or ground state is in some doubt; see the notes after the results.", "values": {"filled_shells": {"Pb 6s": {"electrons_per_atom": 2.0, "centre_eV": -6.3, "lower_mark_eV": -7.8, "upper_mark_eV": -0.8}, "Pb 6p": {"electrons_per_atom": 1.2, "centre_eV": null, "lower_mark_eV": null, "upper_mark_eV": -1.8}, "U 6d": {"electrons_per_atom": 2.1, "centre_eV": null, "lower_mark_eV": null, "upper_mark_eV": -2.6}, "U 5f": {"electrons_per_atom": 2.7, "centre_eV": -1.07, "lower_mark_eV": -2.7, "upper_mark_eV": -0.3}, "Cl 3p": {"electrons_per_atom": 5.5, "centre_eV": -2.31, "lower_mark_eV": -3.7, "upper_mark_eV": -1.0}}, "shares_within_0.3_eV_of_the_valence_band_top_percent": {"Cl 3p": 70, "U 5f": 17, "Pb 6s": 11, "U 6d": 1, "the rest": 1}, "shares_within_0.3_eV_of_the_conduction_band_bottom_percent": {"U 5f": 94, "Cl 3p": 6, "the rest": 1}, "shares_of_the_highest_filled_state_percent": {"Cl 3p": 76, "Pb 6s": 13, "U 5f": 10, "the rest": 1}, "shares_of_the_lowest_empty_state_percent": {"U 5f": 94, "Cl 3p": 5, "the rest": 1}, "other_spins_edge_below_the_valence_band_top_eV": 0.04, "other_spins_edge_above_the_conduction_band_bottom_eV": 1.06, "top_and_bottom_have_opposite_spins": false}, "structure": {"cell": {"a": 6.359, "b": 8.573, "c": 6.58, "beta": 92.25}, "sites": [["Na", "2i", 0, 0.2416, 0], ["Pb", "1g", 0.5, 0, 0.5], ["U", "1h", 0.5, 0.5, 0.5], ["Cl", "2m", 0.2227, 0, 0.1646], ["Cl", "2n", 0.2349, 0.5, 0.1795], ["Cl", "4o", 0.2766, 0.2759, 0.6623]], "relaxed_in": "r²SCAN+U (U = 1 eV on uranium)", "starting_structure": "a calculated one from the Alexandria database"}, "ground_state": {"method": "r²SCAN+U", "program": "dft", "energy_above_hull_meV_per_atom": 39, "magnetic_order": "ferromagnetic", "kind_of_order_is_decided_in_this_method": false}, "notes_on_the_results": {"notes": ["Part of Pb 6p lies far down, among the s bands, which pull its lower mark down to −14.2 eV, and can pull its centre too, which comes out at −4.50 eV, so neither is given as a value.", "Part of U 6d lies far down, among the s bands, which pull its lower mark down to −15.0 eV, and can pull its centre too, which comes out at −5.46 eV, so neither is given as a value.", "The remaining notes are on the crystal's structure and ground state.", "The magnetic order is undecided, since the lowest states are too close to rank with confidence.", "The electrons with a U may settle in several states, and this is the lowest that a search found in this cell."]}, "run_times": {"this_property": ["r²SCAN+U single point with density of states (12 atoms, 48 k-points, 567-point k-mesh for the density of states, spin-polarised): 76 s on 16 vCPUs (Intel Xeon)."]}}